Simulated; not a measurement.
{"formula": "K2Be(SO4)2·2H2O", "space_group": "P2_1/c", "property": "relaxed structure and formation energy", "method": {"name": "r²SCAN", "program": "dft", "known_error": "On oxides and halides in our tests, it missed measured formation enthalpies by 0.07 eV per atom and volumes by 1% on average. Its competing phases and elements may have used any of our builds. Put on one zero, their energies agreed within 0.13 meV per atom in nine of ten, but about one magnetic run in fifty ended in another state."}, "notes": ["A learned potential took the relaxation's first steps, and DFT finished it. No distortion of lower symmetry was looked for, except any that an order of spins or orbitals brings, so the crystal may be unstable against one.", "The hull is built from a list of measured and predicted phases of these elements, in the same method. Most of those were relaxed by a learned potential and then loosely by DFT, which in a few left the potential's cell as it was.", "The formation energy leaves out zero-point energy, which matters with so much hydrogen.", "A label such as K1 counts that element's sites, in the structure's order.", "The formation energy is relative to bcc K, hcp Be, H₂ molecules, orthorhombic S₈ and O₂ molecules.", "Our list of phases has no other structure of this formula, so none was compared.", "The gap in r²SCAN is typically 20 to 30% too narrow, by our tests."], "values": {"formation_energy_eV_per_atom": -1.734, "energy_above_hull_meV_per_atom": 0, "cohesive_energy_eV_per_atom": 4.32, "band_gap_eV": 6.06, "gap_is_direct": true, "least_direct_gap_eV": 6.06, "density_g_per_cm3": 2.25, "volume_Å3_per_atom": 12.23, "magnetic_order": "none", "dimensions_of_bonding": 3, "is_polar": false, "nearest_neighbours_Å": {"H–O": 0.98, "S–O": 1.46, "Be–O": 1.6, "K–O": 2.66}, "neighbours": {"K1": "9 O (7 at 2.73 to 2.97 and 2 at 3.44 to 3.54 Å) [3 more O at 4.05 to 4.13 Å]", "K2": "8 O at 2.66 to 3.05 Å [1 more O at 3.59 Å]", "Be": "4 O at 1.60 to 1.64 Å [BeO₄ tetrahedron, angles 104 to 116°]", "H1, H2, H3 and H4": "1 O at 0.98 to 0.99 Å, facing 1 O at 1.62 to 1.71 Å (O–H···O 170 to 174°)", "S1 and S2": "4 O at 1.46 to 1.53 Å", "O1, O9 and O10": "1 S at 1.46 to 1.48 Å and 2 K at 2.66 to 3.05 Å", "O2 and O6": "1 S at 1.46 to 1.47 Å and 3 K at 2.73 to 2.90 Å", "O3 and O7": "1 S at 1.50 to 1.53 Å, 1 Be at 1.60 to 1.63 Å and 1 K at 2.80 to 2.97 Å", "O4": "2 H at 0.99 Å (108° apart), 1 Be at 1.64 Å and 1 K at 3.54 Å", "O5": "1 S at 1.49 Å and 1 K at 2.92 Å", "O8": "2 H at 0.98 and 0.99 Å (111° apart) and 1 Be at 1.62 Å"}, "shortest_distances_of_other_pairs_Å": {"K–S": 3.34, "K–K": 3.65, "K–Be": 3.92}, "lowest_mixture_of_other_formulas": [{"formula": "BeSO4·4H2O", "space_group": "I-4c2", "share_of_atoms": 0.474, "formation_energy_eV_per_atom": -1.377, "structure_is_from": "the Materials Project"}, {"formula": "K2SO4", "space_group": "Pnma", "share_of_atoms": 0.368, "formation_energy_eV_per_atom": -2.047, "structure_is_from": "the Materials Project"}, {"formula": "BeSO4", "space_group": "I-4", "share_of_atoms": 0.158, "formation_energy_eV_per_atom": -1.979, "structure_is_from": "the Materials Project"}], "energy_above_that_mixture_meV_per_atom": -15}, "measured": ["Measured on K2Be(SO4)2(H2O)2 (phase not stated): formation enthalpy -3272 kJ/mol (298 K).", "Measured on K2Be(SO4)2(H2O)2 (phase not stated): formation enthalpy -3272 kJ/mol, or -1.785 eV/atom (298 K)."], "structure": {"cell": {"a": 11.109, "b": 11.551, "c": 7.281, "beta": 95.92}, "sites": [["K", "4e", 0.0917, 0.2413, 0.4771], ["K", "4e", 0.3891, 0.0982, 0.8227], ["Be", "4e", 0.233, 0.583, 0.9097], ["H", "4e", 0.0892, 0.5171, 0.6968], ["H", "4e", 0.1883, 0.5854, 0.5951], ["H", "4e", 0.2948, 0.7293, 0.3868], ["H", "4e", 0.4074, 0.6869, 0.9631], ["S", "4e", 0.1259, 0.5531, 0.2473], ["S", "4e", 0.3663, 0.1134, 0.3299], ["O", "4e", 0.01, 0.5948, 0.3059], ["O", "4e", 0.1294, 0.0732, 0.7414], ["O", "4e", 0.1353, 0.6039, 0.059], ["O", "4e", 0.1497, 0.5801, 0.711], ["O", "4e", 0.229, 0.5966, 0.3752], ["O", "4e", 0.269, 0.1867, 0.2406], ["O", "4e", 0.3101, 0.0312, 0.4611], ["O", "4e", 0.3251, 0.6906, 0.8963], ["O", "4e", 0.4254, 0.0458, 0.1954], ["O", "4e", 0.4521, 0.1852, 0.4491]], "relaxed_in": "r²SCAN", "before_relaxation": {"source": "a calculated one from the Materials Project", "space_group": "P2_1/c", "cell": {"a": 11.216, "b": 11.73, "c": 7.385, "beta": 95.4}, "sites": [["K", "4e", 0.0909, 0.2399, 0.4804], ["K", "4e", 0.3922, 0.096, 0.8169], ["Be", "4e", 0.2367, 0.5824, 0.9114], ["H", "4e", 0.0914, 0.5202, 0.7003], ["H", "4e", 0.19, 0.5887, 0.5961], ["H", "4e", 0.2985, 0.7315, 0.3922], ["H", "4e", 0.4112, 0.686, 0.9738], ["S", "4e", 0.1277, 0.5535, 0.2502], ["S", "4e", 0.365, 0.1151, 0.3234], ["O", "4e", 0.0097, 0.5922, 0.3035], ["O", "4e", 0.1351, 0.0718, 0.7476], ["O", "4e", 0.1397, 0.6024, 0.0627], ["O", "4e", 0.1533, 0.5818, 0.7144], ["O", "4e", 0.2272, 0.6006, 0.3789], ["O", "4e", 0.2666, 0.188, 0.2416], ["O", "4e", 0.3122, 0.0324, 0.4565], ["O", "4e", 0.3295, 0.6891, 0.9041], ["O", "4e", 0.4217, 0.0492, 0.1859], ["O", "4e", 0.4522, 0.1865, 0.4381]]}}, "notes_on_the_results": {"notes": ["Through its 4 O, Be shares corners with 2 S. Through its 4 O, each S shares a corner with 1 Be. That count leaves out K.", "The relaxed crystal is itself among the listed phases, one from the Materials Project, and the Materials Project or the COD lists a sample in its space group.", "No moments survive from a start with parallel spins.", "The band gap is direct, at Γ. The valence bands are as high at the zone-boundary point k = (0.5, 0, 0), to within 0.01 eV. Here k is in the reciprocal axes of the conventional cell."]}, "run_times": {"relaxation_and_ground_state": ["The learned potential PET-MAD, first guess at the structure, which DFT may not use (76 atoms): 31 s on 4 vCPUs (AMD EPYC).", "r²SCAN single point, 2 runs (76 atoms): 20 s (12 k-points, spin-polarised) and 29 s (40 k-points) on 16 vCPUs (AMD EPYC).", "r²SCAN relaxation (76 atoms, 12 k-points, 7 steps): 24 s on 16 vCPUs (AMD EPYC).", "r²SCAN single point with band energies, 2 runs (76 atoms, 12 k-points): 18 s (bands at 11 k-points) and 45 s (bands at 52 k-points) on 16 vCPUs (AMD EPYC).", "Together these used 38 vCPU-minutes."]}}